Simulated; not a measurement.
{"formula": "BaSr2Au", "space_group": "Cmcm", "property": "electric field gradients and quadrupole couplings", "method": {"name": "r²SCAN+rVV10", "program": "dft", "known_error": "In our tests on 74 crystals, 83 quadrupole couplings of various elements lay typically 10% from the measured ones, and within 25% four times in five, though small ones can be far off."}, "notes": ["The gradients are for atoms at rest. Vzz is the tensor's principal value of largest size. A coupling is the size of eQVzz/h, for the isotope's tabulated quadrupole moment Q (Stone, IAEA, INDC(NDS)-0833, 2021). The gradients are calculated with harder PAW data than usual, which can change the gradients at elements other than Au by about a tenth.", "Spin–orbit coupling is left out, which can move the gradients at and beside Au. In our tests it moved some heavy elements' by next to nothing, and Bi's in Bi₂Se₃ by over half."], "caution": "Some of these results are doubtful; see the notes after them.", "values": {"sites": {"Ba": {"Vzz_1e21_V_per_m2": -7.02, "asymmetry": 0.57, "isotope": "137Ba", "quadrupole_coupling_size_MHz": 40.0, "highest_NQR_line_MHz": 21.1}, "Sr": {"Vzz_1e21_V_per_m2": 1.58, "asymmetry": 0.17, "isotope": "87Sr", "quadrupole_coupling_size_MHz": 11.6, "highest_NQR_line_MHz": 1.93}}}, "structure": {"cell": {"a": 4.358, "b": 14.658, "c": 10.689}, "sites": [["Ba", "4c", 0, 0.0835, 0.25], ["Sr", "8f", 0, 0.3512, 0.0711], ["Au", "4c", 0, 0.7502, 0.25]], "relaxed_in": "r²SCAN+rVV10", "starting_structure": "a calculated one from the Alexandria database"}, "ground_state": {"method": "r²SCAN+rVV10", "program": "dft", "energy_above_hull_meV_per_atom": 30, "magnetic_order": "none"}, "notes_on_the_results": {"notes": ["By Löwdin's projections, Au's d orbitals hold 9.68 electrons, and dxy + dx²−y² − (dxz + dyz)/2 − dz² is −0.01, with z along the axis of Vzz. These counts move charge from anions to cations, so they compare only between sites with like neighbours, and to about 0.03 electron. A positive imbalance makes Vzz more positive, but uneven p orbitals, which aren't counted, often outweigh it.", "At Ba and Sr, a coarser mesh of k-points may change the gradient by up to a quarter, or by 0.04 × 10²¹ V/m² where it is small."]}, "run_times": {"this_property": ["r²SCAN+rVV10 single point with electric field gradients, 2 runs (8 atoms, 800 eV cutoff): 58 s (600 k-points) and 86 s (1,176 k-points) on 16 vCPUs (AMD EPYC).", "r²SCAN+rVV10 single point (8 atoms, 288 k-points): 14 s on 16 vCPUs (AMD EPYC).", "Together these used 42 vCPU-minutes."]}}